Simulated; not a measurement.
{"formula": "Rh5ZnAl4", "space_group": "P4/mmm", "property": "plasma frequency and Fermi velocity", "method": {"name": "r²SCAN", "program": "The DFT code and BoltzTraP2 26.3.1", "known_error": "In our tests on 28 metals, its plasma frequencies missed the measured ones by 13% in the median and were mostly too high, most of all in the magnets Fe and FeSn, at 1.7 and 2.6 times the measured."}, "notes": ["BoltzTraP2 interpolated the bands from 390 irreducible k-points. The sums over the Fermi surface are at 300 K, without spin–orbit coupling. The plasma frequency is Drude's, unscreened. All electrons are taken to have one mean free path λ, which isn't calculated. Correlations that make electrons heavier are left out."], "values": {"plasma_frequency_eV": 4.44, "rms_fermi_velocity_1e5_m_per_s": 7.92, "resistivity_times_mean_free_path_1e-16_ohm_m2": 22.5, "lowest_plasma_frequency_eV": 4.12, "highest_plasma_frequency_eV": 4.6, "resistivity_times_mean_free_path_along_best_axis_1e-16_ohm_m2": 21.1, "resistivity_times_mean_free_path_along_worst_axis_1e-16_ohm_m2": 25.9}, "structure": {"cell": {"a": 2.975, "c": 14.914}, "sites": [["Rh", "1a", 0, 0, 0], ["Rh", "2g", 0, 0, 0.1988], ["Rh", "2g", 0, 0, 0.3968], ["Zn", "1d", 0.5, 0.5, 0.5], ["Al", "2h", 0.5, 0.5, 0.1007], ["Al", "2h", 0.5, 0.5, 0.3026]], "relaxed_in": "r²SCAN", "starting_structure": "a calculated one from the Open Quantum Materials Database"}, "ground_state": {"method": "r²SCAN", "program": "dft", "energy_above_hull_meV_per_atom": 4, "magnetic_order": "none"}, "notes_on_the_results": {"notes": ["The plasma frequency is 4.60 eV in the ab plane and 4.12 along c, with a root mean square of 4.44. On their own k-mesh, these sums have 0.16 states per eV and atom at the Fermi level.", "The resistivity times λ is 21.1 × 10⁻¹⁶ Ω m² in the ab plane and 25.9 along c, with a harmonic mean of 22.5."]}, "run_times": {"this_property": ["r²SCAN single point with band energies (10 atoms, 507 k-points, bands at 77 k-points): 14 s on 4 vCPUs (AMD EPYC).", "r²SCAN single point with band energies, 4 runs (10 atoms, 507 k-points): from 9 s (bands at 156 k-points) to 17 s (bands at 320 k-points) on 16 vCPUs (AMD EPYC), summing to 52 s.", "BoltzTraP2, band interpolation and Boltzmann transport, 3 runs (10 atoms): from 11 s (11 bands, 156 irreducible k-points) to 14 s (11 bands, 77 irreducible k-points) on 4 vCPUs (Intel Xeon), summing to 37 s.", "Together these used 17 vCPU-minutes."]}}